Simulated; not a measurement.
{"formula": "Li3TlRh2O6", "space_group": "C2/m", "property": "refractive index and optical absorption", "method": {"name": "r²SCAN by independent particles, moved to HSE06's gap, without excitons, local fields, phonons or spin–orbit coupling", "program": "dft", "known_error": "In our tests on 54 crystals with direct gaps over 1.2 eV, it missed the refractive index measured below the gap by 3% on average, while Abbe numbers were about a quarter too high, and absorption near the edge was often only half the measured."}, "notes": ["If p, d or f levels of Tl form a band edge, spin–orbit coupling mixes them, which can brighten a weak or forbidden transition, though not one that parity forbids, and can shrink the spread between polarisations.", "If this gap lies between the filled and the empty d levels of Rh, excitations within that shell can absorb light far below it.", "The onsets share the error of HSE06's gap. In our tests on 13 compounds of Ru, Rh or Os without moments, to which it gave under 2.3 eV, HSE06's gap was always wider than the measured one, by 0.35 eV on average.", "Coordinates of k are in the reciprocal axes of the conventional cell.", "The remaining notes are on the crystal's structure and ground state.", "In our tests on compounds of Rh, Ir, Pd, Pt or Au with oxygen or a halogen, the gap in r²SCAN was typically 30 to 50% narrower than HSE06's, which may itself be too wide."], "values": {"refractive_index_at_long_wavelengths": 2.38, "electronic_permittivity": 5.68, "refractive_index_at_589_nm": 2.52, "refractive_index_at_589_nm_by_polarisation": {"perpendicular to the ab plane": 2.23, "along a": 2.63, "along b": 2.69}, "birefringence_at_long_wavelengths": 0.364, "birefringence_at_589_nm": 0.46, "abbe_number": 12, "onset_of_direct_absorption_at_1_per_μm_eV": 3.33, "onset_above_band_gap_eV": 0.43, "onset_of_direct_absorption_at_10_per_μm_eV": 3.47, "direct_absorption_at_589_nm_per_μm": 0, "efficiency_of_an_ideal_solar_cell_0.5_μm_thick_by_direct_absorption_percent": 1.8}, "structure": {"cell": {"a": 5.401, "b": 9.533, "c": 5.073, "beta": 108.33}, "sites": [["Li", "2a", 0, 0, 0], ["Li", "4g", 0, 0.3078, 0], ["Tl", "2d", 0, 0.5, 0.5], ["Rh", "4h", 0, 0.1661, 0.5], ["O", "4i", 0.2048, 0, 0.7325], ["O", "8j", 0.2471, 0.3194, 0.733]], "relaxed_in": "r²SCAN", "starting_structure": "a calculated one from the Alexandria database"}, "ground_state": {"method": "r²SCAN", "program": "dft", "energy_above_hull_meV_per_atom": 48, "magnetic_order": "none"}, "notes_on_the_results": {"notes": ["Every transition is moved up by 1.33 eV, which makes the least direct gap 3.29 eV, as in HSE06. The band gap in HSE06 is 2.90 eV, and without phonons nothing is absorbed between the two.", "The transition across r²SCAN's least direct gap, at a point near k = (0.13, 0.97, 0.34), is weak: its Kane energy 2|p|²/m is 0.07 eV, as a mean over polarisations. The first transition at that point whose mean Kane energy is 1 eV or more lies 2.45 eV higher.", "Some polarisation reaches 1 per μm at 3.29 eV, and at 3.39 eV all of them do, a spread of 0.10 eV. The first polarisation lies at 12° from c and the last along b, 90° apart.", "Up to 10 eV, the mean ε₂, smoothed by 0.1 eV, has peaks of 6.1 at 3.8 eV, 7.3 at 4.5 eV and 11 at 6.7 eV.", "Sunlight (AM1.5G) offers 2.5 mA/cm² above the band gap of 2.90 eV, of which a film 500 nm thick on a mirror, with no reflection at its front, absorbs 0.8 by direct transitions. With only the radiative loss of a perfect absorber with that gap, a film's efficiency would be 1.8%. With so indirect a gap a real film also absorbs with a phonon's help, as silicon does, and could be far more efficient."]}, "run_times": {"this_property": ["HSE06 single point with band energies (12 atoms, 80 k-points, bands at 5 k-points): 21 s on 16 vCPUs (Intel Xeon).", "r²SCAN single point with independent-particle optics (12 atoms, 120 k-points, 60-point k-mesh for the optics, 87 bands, k·p interpolation between the k-points): 59 s on 4 vCPUs (Intel Xeon).", "r²SCAN single point with independent-particle optics (12 atoms, 120 k-points, 1 k-point for the optics, 27 empty bands): 21 s on 4 vCPUs (Intel Xeon).", "Together these used 11 vCPU-minutes."]}}